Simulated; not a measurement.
{"series": "Co(iPr-amd)2* → Co(CH3CH(CH3)NC(CH3)NC(CH3)CH3)(iPr-amd)* + H* (iPr-amd is N,N'-diisopropylacetamidinate, C8H17N2) on CoSi(100)", "what_changes": "the layer that covers the face", "about": "These values are gathered from the members' own records, and the series may have further members that aren't given here. A pair of members is compared in the methods that have both. The methods disagree on it if two put it in opposite orders, each by more than any stated margin, and it's otherwise too close to tell if one is within that margin. Signs are counted likewise. A percentage is null where the mean size is within the margin. Agreement between methods doesn't show that they're right.", "quantities": [{"quantity": "the top above the free molecule, in eV", "methods_and_checks": ["Plane-wave PAW DFT. rev-vdW-DF2 made the structures and vibrations, from starts that learned potentials proposed, and r²SCAN+rVV10, optB88-vdW and RPBE are single points on those structures. optB88-vdW is close kin to rev-vdW-DF2, so their agreement shows little. RPBE has no dispersion, so it binds large fragments too weakly, to the slab and to each other. A star marks what is adsorbed. Energies are electronic, with no zero-point energy unless they say so. PET-MAD ran with D3 dispersion. A covered cell keeps its whole layer, and no barrier to getting through that is counted. Against 15 barriers of small molecules on Ru, Rh, Ir and NiAl, derived from measurements (three are those of functionals that match molecular beams, one of them RPBE), the mean absolute error was 0.41 eV (46% of the mean size) in rev-vdW-DF2, 0.50 (55%) in r²SCAN+rVV10, 0.35 (39%) in optB88-vdW and 0.16 (18%) in RPBE. On average rev-vdW-DF2 put the 7 from the gas 0.56 eV (77%) too low, the 5 splittings on the surface 0.29 eV (31%) too low and the 3 recombinations 0.28 eV (22%) too high. In rev-vdW-DF2, 29 differences between them of over 0.2 eV (0.87 on average) were 58% off, and 86% had the right sign. So rev-vdW-DF2 missed our pass mark (0.2 eV and 25%, with differences under 50% off and 85% right in sign). RPBE met it. Trends between faces are barely tested. No measured case had a halogen, a precursor or a large ligand, or was on Mo or a silicide. That check is of clean faces. Among spectators only two values were checked, water's binding among O on Ru and CO's barrier to burning among O on Rh (with 0.44 of a layer, against the measured 0.5), and the mean absolute error was 0.18 eV (20% of the mean size) in rev-vdW-DF2, 0.33 (37%) in r²SCAN+rVV10, 0.18 (21%) in optB88-vdW and 0.27 (30%) in RPBE. These are too few for a pass."], "members": [{"member": "none", "rev-vdW-DF2": -3.57, "r²SCAN+rVV10": -3.15, "optB88-vdW": -3.6, "RPBE": 0.58}, {"member": "iPr-amd*, 1 in the cell, or 0.6 a nm² (iPr-amd is N,N'-diisopropylacetamidinate, C8H17N2)", "note": "Its own record lists doubts.", "rev-vdW-DF2": -1.4, "optB88-vdW": -1.64, "RPBE": 3.72}, {"member": "N(CH3)2*, 3 in the cell, or 1.9 a nm²", "note": "On the lowest proposed path DFT couldn't converge this step's saddle, so the barrier is only an estimate, which may be too high or too low. Its own record lists doubts.", "r²SCAN+rVV10": -1.67, "optB88-vdW": -2.13, "RPBE": 3.45}, {"member": "CH3*, 4 in the cell, or 2.6 a nm²", "note": "Its own record lists doubts.", "rev-vdW-DF2": -2.29, "r²SCAN+rVV10": -1.59, "optB88-vdW": -2.58, "RPBE": 2.0}, {"member": "I*, 6 in the cell, or 3.8 a nm²", "note": "Its own record lists doubts.", "rev-vdW-DF2": -1.18, "optB88-vdW": -1.6, "RPBE": 2.18}, {"member": "Cl*, 8 in the cell, or 5.1 a nm²", "note": "Its own record lists doubts.", "rev-vdW-DF2": -0.66, "optB88-vdW": -1.15, "RPBE": 2.32}, {"member": "H*, 16 in the cell, or 10.2 a nm²", "note": "Its own record lists doubts.", "rev-vdW-DF2": -1.63, "r²SCAN+rVV10": -1.06, "optB88-vdW": -1.61, "RPBE": 2.79}, {"member": "Si*, 22 in the cell, or 14.1 a nm²", "note": "Its own record lists doubts.", "rev-vdW-DF2": -0.94, "r²SCAN+rVV10": -0.19, "optB88-vdW": -1.27, "RPBE": 2.63}, {"member": "Co*, 32 in the cell, or 20.5 a nm²", "note": "Its own record lists doubts.", "rev-vdW-DF2": -4.22, "optB88-vdW": -4.21, "RPBE": 0.52}]}]}